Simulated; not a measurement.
{"formula": "Tl3Ce3PuS8", "space_group": "R-3m", "property": "band gap", "method": {"name": "HSE06, without phonons or spin–orbit coupling", "program": "dft", "known_error": "In our tests HSE06 gave no result for about one crystal in 500."}, "notes": ["The remaining notes are on the crystal's structure and ground state.", "r²SCAN leaves the 4f electron of trivalent Ce at the Fermi level, which can make an insulator a metal. A partly filled 4f shell has several states in r²SCAN, and a calculation can end in one that is up to 0.1 eV per atom above the lowest.", "A partly filled 5f shell has several states in r²SCAN, and a calculation can end in one that is up to 0.1 eV per atom above the lowest, with another gap and another ranking of the magnetic orders.", "r²SCAN+rVV10 can give a metal moments that are too large, or that the real one lacks, and can choose the wrong order."], "caution": "The crystal's structure or ground state is in some doubt; see the notes after the results.", "values": {"band_gap_eV": null}, "structure": {"cell": {"a": 8.285, "c": 22.052}, "sites": [["Tl", "9d", 0.5, 0, 0.5], ["Ce", "9e", 0.5, 0, 0], ["Pu", "3a", 0, 0, 0], ["S", "6c", 0, 0, 0.265], ["S", "18h", 0.164, 0.836, 0.0662]], "relaxed_in": "r²SCAN+rVV10", "starting_structure": "a calculated one from the Alexandria database"}, "ground_state": {"method": "r²SCAN+rVV10", "program": "dft", "energy_above_hull_meV_per_atom": 39, "band_gap_eV": 0.0, "band_gap_with_spin_orbit_eV": 0.0, "magnetic_order": "antiferromagnetic", "kind_of_order_is_decided_in_this_method": false}, "notes_on_the_results": {"notes": ["HSE06 gave no result. The electrons did not reach self-consistency.", "The remaining notes are on the crystal's structure and ground state.", "The ground state's moments on plutonium are the spins alone, without the orbital moments that spin–orbit coupling brings. The real moments on plutonium, and their order, may be quite different, or they may vanish.", "The magnetic order is undecided, since the lowest states are too close to rank with confidence.", "The pattern of the opposed spins is in doubt, since the order that was lowest in rougher runs seems to lack a change of structure by which the ground state gained.", "In its magnetic order, a distortion shifts atoms by up to 0.01 Å, which is averaged out in the structure that is given.", "The ground state's Fermi level lies less than 0.1 eV below a gap of about 0.5 eV, with 2 holes between them for every 30 atoms. r²SCAN puts the filled 5f levels of plutonium too high and the empty ones too low, which can close a gap."]}, "run_times": {"this_property": ["HSE06 single point with band energies, with its SCF unconverged, 4 runs (30 atoms, 15 k-points, bands at 5 k-points, spin-polarised): 3.9 to 17 min each on 32 vCPUs (Intel Xeon), summing to 37 min.", "PBEsol+U single point, with its SCF unconverged, 2 runs (30 atoms, 3 k-points, spin-polarised): 5.9 to 23 min each on 4 vCPUs (Intel Xeon).", "PBEsol+U single point (30 atoms, 3 k-points, spin-polarised): 6.1 min on 16 vCPUs (Intel Xeon).", "PBEsol+U single point, 2 runs (30 atoms, 3 k-points, spin-polarised): 79 s to 11 min each on 4 vCPUs (Intel Xeon).", "PBEsol+U search for the lowest filling of the orbitals (30 atoms, 3 k-points, spin-polarised, light settings): 12 min on 16 vCPUs (Intel Xeon).", "Together these used 27 vCPU-hours."]}}